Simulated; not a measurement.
{"formula": "KNiF3", "space_group": "Pm-3m", "property": "the elastic constants, and the bulk, shear and Young's moduli, in HSE06", "method": {"name": "small strains in HSE06, starting from the crystal as relaxed in HSE06", "program": "dft", "run_in": "HSE06", "as_run": ["The DFT code strained the relaxed crystal in HSE06. Its stresses aren't corrected for its coarse k-mesh, since we make no such correction for a magnetic insulator."], "in_general": "The crystal is relaxed in HSE06, with D3 dispersion if its ground state is in HSE06+D3 or has layers, chains or molecules, and strained slightly along each independent direction, in its magnetic order. Each cell's atoms are relaxed on a coarse k-mesh, and r²SCAN's change of stress on a fine one corrects for that, except in magnetic, correlated or nearly gapless insulators. The moduli are Hill's means at 0 K. The DFT code relaxes the crystal and each strained cell's atoms, and gives the stresses. Our own scripts combine them and fit the constants."}, "notes": ["The DFT code strained the relaxed crystal in HSE06. Its stresses aren't corrected for its coarse k-mesh, since we make no such correction for a magnetic insulator."], "values": {"bulk_modulus_in_HSE06_in_GPa": 82, "shear_modulus_in_HSE06_in_GPa": 44, "Young's_modulus_in_HSE06_in_GPa": 111}, "structure": {"cell": {"a": 4.031}, "sites": [["K", "1a", 0, 0, 0], ["Ni", "1b", 0.5, 0.5, 0.5], ["F", "3c", 0, 0.5, 0.5]], "relaxed_in": "HSE06", "starting_structure": "a measured one from the Crystallography Open Database"}, "notes_on_the_results": {"notes": ["Elastic constants in GPa (atoms relaxed under strains of about 1%): C₁₁ = 152, C₁₂ = 46.2, C₄₄ = 38.1.", "A polycrystal, by Hill's mean: bulk modulus 81.6 GPa, shear modulus 43.6 GPa, Young's modulus 111 GPa, Poisson's ratio 0.27."]}, "run_times": {"this_calculation": ["HSE06 relaxation in a fixed cell for the elastic constants, 3 runs (10 atoms, 3×3×3 k-mesh, spin-polarised, 1 step): 6 to 10 s each on 16 vCPUs (AMD EPYC), summing to 22 s."]}}